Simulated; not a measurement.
{"formula": "SrZrO3", "space_group": "Pnma", "property": "relaxed structure and ground state", "method": {"name": "PBE", "program": "VASP 6.6.1", "in_general": "The crystal is relaxed with density functional theory in VASP, a plane-wave PAW code, using PBE, a GGA functional, with spin. DFT starts from a learned potential's guess (PET-MAD or PET-OMat) where that lies near the starting structure, and from the starting structure too where the guess goes far. A few collinear magnetic orders are tried wherever a moment survives, and the relaxation keeps the starting symmetry unless such an order lowers it. All this is at 0 K, for perfectly ordered crystals, without zero-point energy, spin–orbit coupling, a Hubbard U or long-range dispersion forces. VASP gives the energies, forces and stresses, and our own optimiser moves the atoms and the cell, with the stress corrected for the finite cutoff."}, "structure": {"cell": {"a": 5.877, "b": 8.256, "c": 5.823}, "sites": [["Sr", "4c", 0.0309, 0.25, 0.4932], ["Zr", "4a", 0, 0, 0], ["O", "4c", 0.4807, 0.25, 0.5749], ["O", "8d", 0.2147, 0.5395, 0.7145]], "relaxed_in": "PBE", "starting_structure": "a measured one from the Crystallography Open Database", "before_relaxation": {"space_group": "Pnma", "cell": {"a": 5.811, "b": 8.196, "c": 5.791}, "sites": [["Sr", "4c", 0.0242, 0.25, 0.496], ["Zr", "4a", 0, 0, 0], ["O", "4c", 0.488, 0.25, 0.589], ["O", "8d", 0.208, 0.525, 0.7197]]}}, "values": {"volume_Å3_per_atom": 14.13, "density_g_per_cm3": 5.33, "formation_energy_eV_per_atom": -3.291, "band_gap_eV": 3.72, "least_direct_gap_eV": 3.75, "magnetic_order": "none"}, "measured": ["Measured at an unlisted temperature: a = 5.811 Å, b = 8.196 Å and c = 5.791 Å (Cavalcante et al., Solid State Sciences 9, 1020, 2007; COD 1528398). The relaxed volume is 2.4% larger. In the measured cell, the relaxed fractional coordinates put every atom within 0.13 Å of its measured place."], "notes_on_the_results": {"notes": ["Relaxed SrZrO₃: space group Pnma, 20 atoms in the primitive cell, 14.13 Å³ per atom, 5.33 g/cm³", "Neighbours: Sr has 10 O at 2.53 to 3.32 Å [2 more O at 3.47 Å]. Zr has 6 O (4 at 2.11 and 2 at 2.12 Å) [ZrO₆ octahedron]. O1 has 2 Zr at 2.11 Å (155° apart) and 4 Sr (2 at 2.53 to 2.69 and 2 at 3.27 to 3.32 Å). O2 has 2 Zr at 2.11 and 2.12 Å (156° apart) and 3 Sr (1 at 2.56, 1 at 2.81 and 1 at 2.92 Å). The shortest Sr–Zr distance is 3.44 Å.", "Formation energy: −3.291 eV per atom, from fcc Sr (space group Fm-3m), hcp Zr (space group P6_3/mmc) and O₂ molecules.", "Magnetism: no moments survive from a start with parallel spins.", "Band gap (PBE): 3.72 eV, indirect, from a point near k = (0.43, 0.09, 0.5) to Γ. The least direct gap is 3.75 eV, at Γ. Here k is in the reciprocal axes of the conventional cell."]}, "run_times": {"this_calculation": ["VASP, PBE single point, 2 runs (20 atoms): 2.0 min (72 k-points) and 4.7 min (24 k-points, spin-polarised, light settings) on 32 vCPUs (AMD EPYC).", "The learned potential PET-OMat, finite-difference Hessian to precondition DFT's relaxation (20 atoms): 14 s on 4 vCPUs (Intel Xeon).", "VASP, PBE relaxation (20 atoms, 24 k-points, 2 steps): 78 s on 32 vCPUs (AMD EPYC).", "VASP, PBE single point with band energies (20 atoms, 36 k-points, bands at 136 k-points): 4.7 min on 32 vCPUs (AMD EPYC).", "Together these used 6.8 vCPU-hours."]}}